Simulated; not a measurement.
{"formula": "Ba3Sr2Ga2", "space_group": "C2/m", "property": "plasma frequency and Fermi velocity", "method": {"name": "r²SCAN", "program": "The DFT code and BoltzTraP2 26.3.1", "known_error": "In our tests on 28 metals, its plasma frequencies missed the measured ones by 13% in the median and were mostly too high, most of all in the magnets Fe and FeSn, at 1.7 and 2.6 times the measured."}, "notes": ["BoltzTraP2 interpolated the bands from 4038 irreducible k-points. The sums over the Fermi surface are at 300 K, without spin–orbit coupling, averaged over magnetic domains. The plasma frequency is Drude's, unscreened. All electrons are taken to have one mean free path λ, which isn't calculated. Correlations that make electrons heavier are left out.", "These are the figures of the magnetic order that is given, and can change much with that order."], "caution": "The crystal's structure or ground state is in some doubt; see the notes after the results.", "structure": {"cell": {"a": 15.29, "b": 4.389, "c": 10.129, "beta": 112.88}, "sites": [["Ba", "2a", 0, 0, 0], ["Ba", "4i", 0.1218, 0, 0.4312], ["Sr", "4i", 0.3281, 0, 0.172], ["Ga", "4i", 0.3194, 0, 0.7893]], "relaxed_in": "r²SCAN", "starting_structure": "a calculated one from the Alexandria database"}, "values": {"plasma_frequency_eV": 1.42, "rms_fermi_velocity_1e5_m_per_s": 2.12, "resistivity_times_mean_free_path_1e-16_ohm_m2": 56.0, "lowest_plasma_frequency_eV": 1.27, "highest_plasma_frequency_eV": 1.53, "resistivity_times_mean_free_path_along_best_axis_1e-16_ohm_m2": 52.0, "resistivity_times_mean_free_path_along_worst_axis_1e-16_ohm_m2": 65.5}, "ground_state": {"method": "r²SCAN", "program": "dft", "energy_above_hull_meV_per_atom": 53, "magnetic_order": "antiferromagnetic"}, "notes_on_the_results": {"notes": ["The plasma frequency is 1.53 eV along b, 1.45 at 18° from a and 1.27 at 18° from the normal to the ab plane, with a root mean square of 1.42. On their own k-mesh, these sums have 0.77 states per eV and atom at the Fermi level.", "The resistivity times λ is 52.0 × 10⁻¹⁶ Ω m² along b, 52.4 at 4° from [10−1] and 65.5 at 22° from the normal to the ab plane, with a harmonic mean of 56.0.", "The remaining notes are on the crystal's structure and ground state.", "DFT often gives a metal weak moments that the real one lacks, so this one's may not be real.", "In its magnetic order, a distortion strains the crystal by up to 0.4% and shifts atoms by up to 0.02 Å, which is averaged out in the structure that is given."]}, "run_times": {"this_property": ["r²SCAN single point with band energies, 13 runs (14 atoms, 144 k-points, spin-polarised): from 1.9 min (bands at 190 k-points) to 4.8 min (bands at 1,009 k-points) on 16 vCPUs (AMD EPYC), summing to 44 min.", "BoltzTraP2, band interpolation and Boltzmann transport, 4 runs (14 atoms, 18 bands): from 4 s (74 irreducible k-points) to 15 s (1,406 irreducible k-points) on 4 vCPUs (AMD EPYC), summing to 29 s.", "BoltzTraP2, band interpolation and Boltzmann transport (14 atoms, 18 bands, 4,038 irreducible k-points): 90 s on 32 vCPUs (AMD EPYC).", "Together these used 13 vCPU-hours."]}}